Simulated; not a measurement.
{"formula": "RbSbB2O6", "space_group": "Pmn2_1", "property": "orbital make-up of the electronic states", "method": {"name": "r²SCAN, with Löwdin's projections of the states", "program": "our DFT code", "known_error": "In our tests on 61 crystals, our DFT code and VASP agreed within 0.05 eV on a centre and 1 point on a share nine times in ten, but another choice of orbitals often changes a share by 10 to 60% of itself, and typically moves a centre by 0.1 eV, or by 0.3 for an early metal's d and 0.7 for a metal's p."}, "notes": ["Our DFT code projects the states on free atoms' orbitals, made orthogonal by Löwdin's method, and our own script averages over energy, so counts and shares are approximate.", "A shell's centre is the mean energy of the middle 80% of its filled states, over all its element's atoms, and its marks are the means around their 10% and 90% points. Its count includes its share of the bonds, so a formally empty shell has one too.", "What a shell has below the lowest energy that is counted, as in the 2s bands of N, O and F, is left out, so its count can be short.", "Energies are from the valence-band top, and states are counted down to −12 eV, or −17 for Rb 4p and Sb 5s. A shell may have gaps between its marks, so its centre is a mean and needn't be a level. Weight in a distant band can pull a mark far out, and the centre too.", "The shares of the highest filled and the lowest empty state are means over any states that are degenerate with them. Those within 0.3 eV can differ, since a flatter band nearby can outweigh that state.", "The rest of the states lies in shells that aren't named, such as most elements' outer s, or in no orbital, as between the atoms. Most metals' empty p shells aren't projected on, so their neighbours' counts and shares take in part of that weight.", "These states are calculated without spin–orbit coupling, which would split Rb 4p and Sb 5p.", "The remaining notes are on the crystal's structure and ground state.", "The gap in r²SCAN is typically 20 to 30% too narrow, by our tests."], "caution": "The crystal's structure or ground state is in some doubt; see the notes after the results.", "structure": {"cell": {"a": 7.381, "b": 3.837, "c": 9.429}, "sites": [["Rb", "2a", 0, 0.0619, 0], ["Sb", "2a", 0, 0.3762, 0.4045], ["B", "4b", 0.1698, 0.5181, 0.6858], ["O", "2a", 0, 0.5459, 0.7502], ["O", "2a", 0, 0.8769, 0.4064], ["O", "4b", 0.1852, 0.356, 0.2561], ["O", "4b", 0.1928, 0.3862, 0.5527]], "relaxed_in": "r²SCAN", "starting_structure": "a calculated one from the Materials Cloud three-dimensional crystals database, as copied in the data set Massive Atomic Diversity"}, "values": {"filled_shells": {"Rb 4p": {"electrons_per_atom": 6.0, "centre_eV": -8.53, "lower_mark_eV": -8.7, "upper_mark_eV": -8.2}, "Sb 5s": {"electrons_per_atom": 0.6, "centre_eV": -9.12, "lower_mark_eV": -10.3, "upper_mark_eV": -5.2}, "Sb 5p": {"electrons_per_atom": 1.1, "centre_eV": -5.66, "lower_mark_eV": -7.8, "upper_mark_eV": -2.1}, "B 2p": {"electrons_per_atom": 1.1, "centre_eV": -4.88, "lower_mark_eV": -7.7, "upper_mark_eV": -2.6}, "O 2p": {"electrons_per_atom": 5.0, "centre_eV": -2.82, "lower_mark_eV": -7.2, "upper_mark_eV": -0.6}}, "shares_within_0.3_eV_of_the_valence_band_top_percent": {"O 2p": 98, "B 2p": 1, "the rest": 2}, "shares_within_0.3_eV_of_the_conduction_band_bottom_percent": {"Sb 5s": 43, "O 2p": 22, "B 2p": 2, "Sb 5p": 1, "the rest": 32}, "shares_of_the_highest_filled_state_percent": {"O 2p": 98, "the rest": 1}, "shares_of_the_lowest_empty_state_percent": {"Sb 5s": 41, "O 2p": 20, "B 2p": 1, "the rest": 37}}, "ground_state": {"method": "r²SCAN", "program": "our DFT code", "energy_above_hull_meV_per_atom": 25, "magnetic_order": "none"}, "notes_on_the_results": {"notes": ["The highest energy at which Rb 4p holds most of the states is −8.22 eV, with no empty range between that and the next filled states.", "The remaining notes are on the crystal's structure and ground state.", "The crystal lies 25 meV per atom above another structure of this formula, a measured one (COD 7224085) in space group Cc."]}, "run_times": {"this_property": ["Our DFT code, r²SCAN single point with density of states (20 atoms, 84 k-points, 720-point k-mesh for the density of states): 47 s on 16 vCPUs (AMD EPYC)."]}}